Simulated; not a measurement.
{"formula": "AgCu2ZrCl8", "space_group": "P-1", "property": "effective masses", "method": {"name": "r²SCAN+rVV10 without spin–orbit coupling or phonons, as the bare bands' conductivity masses, averaged over each edge's carriers at 300 K", "program": "The DFT code and BoltzTraP2 26.3.1"}, "notes": ["A carrier's mass is the harmonic mean over directions.", "The distance to the next band is the least at one k-point, among the states within 0.1 eV of the edge.", "The moments are held in their order, which a real crystal may have lost at 300 K. Another order, even of nearly the same energy, can halve or double a heavy mass.", "Values are capped at 50 mₑ. A heavier mass is only rough, and the interpolation's noise can make it far too light.", "The remaining notes are on the crystal's structure and ground state.", "r²SCAN binds monovalent Cu in halides too weakly against divalent Cu and the metal, by 0.3 to 0.5 eV for each Cu atom in our tests against measurement. So it makes the real CuCl, CuBr and CuI unstable, and halides with less Cu too stable.", "Without a U, the gap in r²SCAN+rVV10 of a compound with moments on an open d shell can be several times too narrow.", "r²SCAN+rVV10 can choose the wrong magnetic order, or give one to a crystal that really has none."], "caution": "Some of these results are doubtful; see the notes after them.", "structure": {"cell": {"a": 6.127, "b": 6.43, "c": 7.841, "alpha": 70.79, "beta": 88.58, "gamma": 75.23}, "sites": [["Ag", "1a", 0, 0, 0], ["Cu", "2i", 0.4533, 0.3531, 0.1783], ["Zr", "1b", 0, 0, 0.5], ["Cl", "2i", 0.1063, 0.2171, 0.6737], ["Cl", "2i", 0.0947, 0.2698, 0.2114], ["Cl", "2i", 0.3921, 0.7542, 0.5372], ["Cl", "2i", 0.4249, 0.7344, 0.0668]], "relaxed_in": "r²SCAN+rVV10", "starting_structure": "a calculated one from the Alexandria database"}, "values": {"electron_mass_mₑ": 9.4, "electron_masses_by_direction_mₑ": {"at 4° from [011]": 5.5, "at 8° from [01−1]": 7.6, "normal to the bc plane": "over 50"}, "electron_density_of_states_mass_mₑ": 6.4, "effective_density_of_conduction_states_at_300_K_per_cm3": 4e+20, "distance_to_the_next_conduction_band_of_its_spin_eV": 1.83, "hole_mass_mₑ": 11, "hole_masses_by_direction_mₑ": {"at 5° from a": 6.9, "at 15° from the normal to the ab plane": 15, "at 25° from b": 21}, "hole_density_of_states_mass_mₑ": 9.6, "effective_density_of_valence_states_at_300_K_per_cm3": 7.5e+20, "distance_to_the_next_valence_band_of_its_spin_eV": 0.0}, "ground_state": {"method": "r²SCAN+rVV10", "program": "dft", "energy_above_hull_meV_per_atom": 22, "magnetic_order": "antiferromagnetic"}, "notes_on_the_results": {"notes": ["Electrons: 5.49 mₑ at 4° from [011], 7.63 at 8° from [01−1] and 190 normal to the bc plane, with a harmonic mean of 9.42. Their density-of-states mass, with all bands and valleys, is 6.37 mₑ. At the edge's own wavevector, the next band of its spin lies 2.02 eV higher. Among the states within 0.1 eV of the edge, that vertical distance falls to about 1.83 eV.", "HSE06 puts a band edge in another valley, so the masses may differ from these.", "The gap of these bands, 0.41 eV, is well under HSE06's, 1.04, but HSE06 can overstate the gaps of such compounds, so either may be the nearer.", "The magnetic cell is twice as large as the crystal's primitive cell. That folds the bands, so the next band can be the same one, brought from another wavevector."], "on_the_method": {"known_error": "We have no test on magnets or on bands as narrow as its electrons' and holes', whose masses depend strongly on the functional, and whose real carriers often hop as small polarons."}}, "run_times": {"this_property": ["r²SCAN+rVV10 single point with band energies, 7 runs (24 atoms, 72 k-points, spin-polarised): from 63 s (bands at 1 k-point) to 3.9 min (bands at 160 k-points) on 16 vCPUs (Intel Xeon), summing to 17 min.", "BoltzTraP2, band interpolation and Boltzmann transport (24 atoms, 18 bands, 293 irreducible k-points): 6 s on 4 vCPUs (AMD EPYC).", "Together these used 4.6 vCPU-hours."]}}